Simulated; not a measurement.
{"formula": "La3ZnAlS7", "space_group": "P6_3", "property": "point defect", "of": {"defect": "Li on Zn's site"}, "method": {"name": "DD-RSH-CAM supercell at one k-point, with the atoms held where r²SCAN left them after a search in PBEsol, and corrected for its size", "program": "VASP 6.6.1, with our DFT code for the band gap and the permittivities, and pydefect 0.10.1 for the correction", "known_error": "Four deep acceptors' levels were 0.4 to 1.2 eV deeper than measured."}, "notes": ["Charges from +1 to −1 were calculated, in a supercell of 48 atoms whose images lie 10.3 Å apart. There, at one mean-value k-point, away from Γ, VASP relaxed ten defect structures with PBEsol, and then, with r²SCAN, the best at each charge that the defect held. A relaxation stops, often at its first step in the second functional, once it is predicted to gain under 4 meV more in the first or 8 meV in the second, and that gain is counted. One that runs out of steps may have up to 50 meV left. The size correction (after Kumagai and Oba) uses a static permittivity of 14.9 to 16.4 by axis.", "VASP then ran DD-RSH-CAM on four of the defect's structures and on the perfect cell, with the atoms held. Those are the states that were stable in r²SCAN or might become so, and the hybrid hasn't tested any other charge. The valence-band top is the perfect cell's highest level, moved by r²SCAN's step from its k-point to the true top, and the gap of 3.7 eV is DD-RSH-CAM's by our DFT code. DD-RSH-CAM's share of exact exchange falls from 100% at short range to 16% at long range, which is the inverse of the crystal's electronic permittivity, and is half way between at 0.4 Å.", "This Li has no valence electron left to give once the defect's charge is −1, so at +1 the further holes are on the host's atoms. Only the nearest neighbours are listed, so longer bonds may be left out.", "The remaining notes are on the crystal's structure and ground state.", "The gap in r²SCAN is typically 20 to 30% too narrow, by our tests."], "caution": "Some of these results are doubtful; see the notes after them.", "values": {"host_band_gap_eV": 3.69, "stable_charges": [1, -1], "transition_levels": [{"charges": "+1/-1", "above_valence_band_eV": 0.75, "below_conduction_band_eV": 2.93}]}, "structure": {"cell": {"a": 10.277, "c": 6.118}, "sites": [["La", "6c", 0.1377, 0.3752, 0], ["Zn", "2a", 0, 0, 0.0635], ["Al", "2b", "1/3", "2/3", 0.4189], ["S", "2b", "1/3", "2/3", 0.7827], ["S", "6c", 0.0927, 0.2486, 0.5334], ["S", "6c", 0.1037, 0.5831, 0.2723]], "relaxed_in": "r²SCAN", "starting_structure": "a calculated one from the Materials Project"}, "ground_state": {"method": "r²SCAN", "program": "our DFT code", "energy_above_hull_meV_per_atom": 7, "magnetic_order": "none"}, "notes_on_the_results": {"notes": ["As the Fermi level rises through the gap, the defect's charge goes from +1 to −1. (+1/−1) lies 0.75 eV above the valence-band top and 2.93 eV below the conduction-band bottom. It takes more than one electron at once (negative U), and there the charge 0 lies 0.38 eV higher.", "Counting from the valence-band top, the study from r²SCAN's energies, in HSE06's gap of 3.3 eV, has (+1/−1) at 0.41 eV. That puts (+1/−1) 2.90 eV below HSE06's conduction-band bottom.", "At a charge of −1, it has 3 S at 2.34 to 2.37 Å and 1 Zn at 2.79 Å, where Zn had 3 S at 2.24 Å, and lies 0.6 Å off the site. At a charge of +1, it has 5 S at 2.35 to 2.56 Å and 1 Zn at 2.53 Å, where Zn had 3 S at 2.24 Å, and lies 1.4 Å off the site, and 2 S atoms have moved 0.8 to 1.0 Å towards the defect's site, and two S have formed a bond of 2.13 Å.", "Much of the conduction-band bottom lies on La, whose 4f levels r²SCAN misplaces, so the defect's levels are less sure than usual.", "The remaining notes are on the crystal's structure and ground state.", "The crystal's relaxation moved far from the starting structure."]}, "run_times": {"this_property": ["Our DFT code, r²SCAN DFPT permittivity and Born charges with their ground state (24 atoms, 45 k-points, further k-points of its own for the field's response): 53 s on 16 vCPUs (AMD EPYC).", "Our DFT code, RPA@r²SCAN dielectric matrix at one q-point with its ground state (24 atoms, 2 k-points, 2,334 empty bands, 100 eV screening cutoff): 3.0 min on 16 vCPUs (AMD EPYC).", "Our DFT code, DD-RSH-CAM single point (24 atoms, 36 k-points): 3.4 min on 32 vCPUs (AMD EPYC).", "Our DFT code, DD-RSH-CAM's screened stand-in single point with band energies (24 atoms, 36 k-points, bands at 4 k-points): 4.0 min on 32 vCPUs (AMD EPYC).", "Our DFT code, r²SCAN single point (24 atoms, 36 k-points): 20 s on 4 vCPUs (AMD EPYC).", "Our DFT code, HSE06 single point with band energies (24 atoms, 36 k-points, bands at 4 k-points): 4.5 min on 32 vCPUs (AMD EPYC).", "Our DFT code, r²SCAN single point with band energies (24 atoms, 45 k-points, bands at 4 k-points): 27 s on 4 vCPUs (AMD EPYC).", "Our DFT code, r²SCAN DFPT Γ-point phonons, permittivity and Born charges with their ground state (24 atoms, 45 k-points, further k-points of its own for the field's response): 2.3 min on 16 vCPUs (AMD EPYC).", "pydefect, finite-size charge corrections, 17 runs: 2 to 4 s each on 4 vCPUs, summing to 51 s.", "Its runs, timed or not, include those on the perfect crystal, and the semilocal search for the defect's structures."]}}